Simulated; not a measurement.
{"material": "amorphous Si₅₆La₂₇Al₁₇ oxynitride with 30% N", "family": "silicate, aluminate and oxynitride glasses", "design": {"Al": 17, "Mg": 0, "Sr": 0, "La": 27, "Y": 0, "Sc": 0, "Ta": 0, "Ti": 0, "nitrogen": 30}, "nominal_atomic_percent": {"Si": 21.98, "La": 10.6, "Al": 6.67, "O": 42.53, "N": 18.23}, "method": "A learned potential (a NEP fitted to r²SCAN) cooled 16 melts of about 400 atoms from 3850 K at 7 K/ps in LAMMPS. Anions were kept from pairing in the melts, and any percentage of N in the name is of the anions. The densities and neighbours are the potential's, at 300 K, over the 16 that stayed amorphous. The mean coordination counts the anions around a cation, which lie within 2.4 Å of Al, 3.2 Å of La and 2.1 Å of Si, or 0.1 Å more for nitrogen. The neighbours are counted in the same way. The rest are means over small cells, which the potential quenched faster. r²SCAN in the DFT code relaxed the atoms without spin, in a cell whose volume the potential had set, and HSE06 was run on the result. A gap lies between a cell's highest filled and lowest empty levels at Γ, so tail and defect states count. The formation energy is from the elements' crystals and O₂ and N₂ molecules, with no correction. The quench is many orders of magnitude faster than any real melt's, and the glass has no hydrogen or pores, so a deposited film may be denser or lighter. This composition may crystallise, unmix or lose nitrogen when it is really melted.", "check_against_measurements": {"summary": "This method's density was compared with 56 measurements on bulk silicate, aluminate and oxynitride glasses, of which 23 were new after the potential's last refit. It was 4% low on average and 11% low at worst, in the only glass with Ta, and a change between two glasses was off by 3.7% (root mean square). Only one glass had Ti, and every one with nitrogen also had Mg, Sr, Sc, Y or La. The number density is the same quantity over the known mean mass, so it has the same errors. No deposited film was compared, and nor was any gap, formation energy or coordination number.", "properties": {"density": {"bar": "met", "least_change_taken_as_resolved": "8%"}, "number density": {"bar": "met", "least_change_taken_as_resolved": "8%"}}}, "density_g_per_cm3": {"mean": 3.935, "standard_error": 0.01}, "atoms_per_nm3": {"mean": 73.941, "standard_error": 0.205}, "mean_coordination": {"mean": 4.875, "standard_error": 0.01}, "formation_energy_ev_per_atom": {"mean": -2.594, "standard_error": 0.012}, "r2scan_gap_ev": {"mean": 3.549, "standard_error": 0.11}, "hse06_gap_ev": {"mean": 4.663, "standard_error": 0.113}, "each_glass_density_g_per_cm3": [3.988, 3.888, 3.959, 3.884, 3.929, 3.978, 3.928, 3.885, 3.882, 3.955, 3.934, 4.004, 3.952, 3.974, 3.89, 3.924], "neighbours": {"Al": {"O": {"number": 3.016, "distance_angstrom": 1.8}, "N": {"number": 1.138, "distance_angstrom": 1.884}}, "La": {"O": {"number": 5.426, "distance_angstrom": 2.591}, "N": {"number": 1.715, "distance_angstrom": 2.704}}, "Si": {"O": {"number": 2.249, "distance_angstrom": 1.651}, "N": {"number": 1.752, "distance_angstrom": 1.723}}}, "small_cells": {"asked": 6, "relaxed": 6, "with_hse06": 6, "whose_relaxation_ended_early": 0, "with_crystalline_order": 0}, "run_times": ["a learned potential's quench at 7 K/ps in LAMMPS, 4 melts to a run, 4 runs (400 atoms): 4,439 to 5,002 s each on 4 vCPUs (AMD EPYC).", "a learned potential's quench of 6 small cells in LAMMPS (79 atoms): 218 s on 4 vCPUs (AMD EPYC).", "r²SCAN relaxation, 6 runs (79 atoms): 48 to 125 s each on 16 vCPUs (Intel Xeon).", "r²SCAN single point, 6 runs (79 atoms): 10 to 25 s each on 16 vCPUs (Intel Xeon).", "HSE06 single point, 6 runs (79 atoms): 18 to 32 s each on 16 vCPUs (Intel Xeon)."]}